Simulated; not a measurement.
{"formula": "InS", "space_group": "I4/mmm", "property": "thermal expansion", "method": {"name": "harmonic phonons by finite displacements in r²SCAN", "program": "Our DFT code for the forces and phonopy 4.13 for the interpolation, with our own scripts for the force constants and sums", "known_error": "In our tests of r²SCAN, 11 of 136 crystals with a measured structure had an imaginary mode, and in 7 crystals whose lowest mode was at 20i to 73i cm⁻¹, VASP's lay within 9 cm⁻¹ of it."}, "notes": ["Wavevectors q are in the reciprocal axes of the conventional cell."], "caution": "Some of these results are doubtful; see the notes after them.", "values": {"mean_linear_expansion_at_300_K_1e-6_per_K": null}, "structure": {"cell": {"a": 3.981, "c": 11.272}, "sites": [["In", "4e", 0, 0, 0.124], ["S", "4e", 0, 0, 0.3481]], "relaxed_in": "r²SCAN", "starting_structure": "a calculated one from the Materials Cloud three-dimensional crystals database, as copied in the data set Massive Atomic Diversity"}, "ground_state": {"method": "r²SCAN", "program": "our DFT code", "energy_above_hull_meV_per_atom": 44, "magnetic_order": "none"}, "notes_on_the_results": {"notes": ["No expansion was calculated, since the quasi-harmonic approximation needs every phonon to be real.", "There are imaginary modes at 6 of the 13 wavevectors that were calculated. The lowest calculated mode is 49i cm⁻¹ at the zone-boundary point q = (0, 0, 1). It has 94% of its kinetic energy on In, and moves the atoms mostly perpendicular to c. In moves furthest. So the crystal would distort at 0 K, unless zero-point motion prevents it. Heat can make such a structure stable, which harmonic phonons can't show.", "The remaining notes are on the crystal's structure and ground state.", "The crystal lies 44 meV per atom above another structure of this formula, one built by analogy with a form of InSe, in space group P6_3/mmc.", "Another structure of this formula, a measured one (COD 1540925) in space group Pnnm, lies 39 meV per atom below the crystal.", "In r²SCAN, a gap as narrow as this crystal's is often half the real one, or less."]}, "run_times": {"this_property": ["Our DFT code, r²SCAN single point, 5 runs (4 atoms, 576 k-points): 7 to 20 s each on 4 vCPUs (AMD EPYC), summing to 84 s.", "Our DFT code, r²SCAN single point, 37 runs: from 9 s (8 atoms, 288 k-points) to 25 s (16 atoms, 144 k-points) on 16 vCPUs, summing to 11 min.", "Our DFT code, r²SCAN DFPT permittivity and Born charges with their ground state (4 atoms, 243 k-points, 1,125-point k-mesh for the density and further k-points of its own for the field's response): 40 s on 4 vCPUs (AMD EPYC 7R32).", "phonopy, phonon spectrum and thermal properties from given force constants (4 atoms): 2 s on 4 vCPUs (AMD EPYC).", "phonopy, phonon density of states from given force constants (4 atoms): 2 s on 4 vCPUs (AMD EPYC).", "Together these used 3.2 vCPU-hours."]}}